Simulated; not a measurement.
{"formula": "Sc5Ir4Zn", "space_group": "P4/mmm", "property": "relaxed structure and formation energy", "method": {"name": "r²SCAN", "program": "our DFT code", "known_error": "On alloys and other crystals with few anions or none in our tests, it missed measured formation enthalpies by 0.05 eV per atom and volumes by 1.5% on average. Its competing phases and elements may have used any of our builds. Put on one zero, their energies agreed within 0.13 meV per atom in nine of ten, but about one magnetic run in fifty ended in another state."}, "notes": ["A learned potential took the relaxation's first steps, and DFT finished it. No distortion of lower symmetry was looked for, except any that an order of spins or orbitals brings, so the crystal may be unstable against one.", "The values with spin–orbit coupling rest on a further run, with no atom moved. All the others leave it out. In our tests on six compounds, our DFT code and VASP differed by 0.01 eV per atom on average in the coupling's effect on the formation energy.", "The hull is built from a list of measured and predicted phases of these elements, in the same method. Most of those were relaxed by a learned potential and then loosely by DFT, which in a few left the potential's cell as it was.", "In our tests the cohesive energies of 22 transition metals missed by 0.4 eV per atom on average, and a compound carries its elements' errors in proportion.", "The states at the Fermi level are averaged over about 0.1 eV.", "A label such as Sc1 counts that element's sites, in the structure's order.", "The formation energy is relative to hcp Sc (ferromagnetic in r²SCAN, unlike the real metal; the moments lower that metal by about 40 meV per Sc atom), fcc Ir and hcp Zn.", "Our list of phases has no other structure of this formula, so none was compared."], "values": {"formation_energy_eV_per_atom": -0.996, "energy_above_hull_meV_per_atom": 2, "cohesive_energy_eV_per_atom": 6.01, "band_gap_eV": 0.0, "states_at_fermi_level_per_eV_per_atom": 0.21, "unenhanced_sommerfeld_coefficient_mJ_per_K2_per_mol_of_atoms": 0.5, "density_g_per_cm3": 10.4, "volume_Å3_per_atom": 16.9, "magnetic_order": "none", "formation_energy_with_spin_orbit_eV_per_atom": -0.982, "band_gap_with_spin_orbit_eV": 0.0, "states_at_fermi_level_with_spin_orbit_per_eV_per_atom": 0.2, "dimensions_of_bonding": 3, "is_polar": false, "nearest_neighbours_Å": {"Sc–Ir": 2.77, "Sc–Zn": 2.87}, "neighbours": {"Sc1": "8 Ir at 2.79 Å and 6 Sc (4 at 3.20 and 2 at 3.24 Å)", "Sc2": "8 Ir (4 at 2.78 and 4 at 2.80 Å) and 6 Sc (4 at 3.20, 1 at 3.24 and 1 at 3.25 Å)", "Sc3": "4 Ir at 2.77 Å, 4 Zn at 2.87 Å and 6 Sc (4 at 3.20, 1 at 3.25 and 1 at 3.53 Å)", "Ir1": "8 Sc (4 at 2.78 and 4 at 2.79 Å) and 6 Ir (4 at 3.20, 1 at 3.25 and 1 at 3.27 Å)", "Ir2": "8 Sc (4 at 2.77 and 4 at 2.80 Å) and 5 Ir (4 at 3.20 and 1 at 3.27 Å)", "Zn": "8 Sc at 2.87 Å and 4 Zn at 3.20 Å"}, "shortest_distances_of_other_pairs_Å": {"Ir–Zn": 3.36}, "lowest_mixture_of_other_formulas": [{"formula": "Sc4Ir3Zn", "space_group": "R-3m", "share_of_atoms": 0.8, "formation_energy_eV_per_atom": -0.968, "structure_is_by_analogy": true}, {"formula": "ScIr", "space_group": "Pm-3m", "share_of_atoms": 0.2, "formation_energy_eV_per_atom": -1.122, "structure_is_from": "the Materials Project"}], "energy_above_that_mixture_meV_per_atom": 2}, "structure": {"cell": {"a": 3.199, "c": 16.519}, "sites": [["Sc", "1a", 0, 0, 0], ["Sc", "2g", 0, 0, 0.1964], ["Sc", "2g", 0, 0, 0.3932], ["Ir", "2h", 0.5, 0.5, 0.0985], ["Ir", "2h", 0.5, 0.5, 0.2967], ["Zn", "1d", 0.5, 0.5, 0.5]], "relaxed_in": "r²SCAN", "before_relaxation": {"source": "a calculated one from the Alexandria database", "space_group": "P4/mmm", "cell": {"a": 3.214, "c": 16.677}, "sites": [["Sc", "1a", 0, 0, 0], ["Sc", "2g", 0, 0, 0.1966], ["Sc", "2g", 0, 0, 0.3923], ["Ir", "2h", 0.5, 0.5, 0.0984], ["Ir", "2h", 0.5, 0.5, 0.2969], ["Zn", "1d", 0.5, 0.5, 0.5]]}}, "notes_on_the_results": {"notes": ["No lower state came from starting with parallel spins."]}, "run_times": {"relaxation_and_ground_state": ["The learned potential PET-MAD, first guess at the structure, which DFT may not use (10 atoms): 16 s on 4 vCPUs (AMD EPYC).", "Our DFT code, r²SCAN single point, 5 runs (10 atoms): from 8 s (256 k-points, light settings) to 20 s (256 k-points, spin-polarised, light settings) on 4 vCPUs (AMD EPYC), summing to 65 s.", "Our DFT code, r²SCAN relaxation, 2 runs (10 atoms, 4 steps): 9 s (256 k-points) and 16 s (484 k-points) on 16 vCPUs (AMD EPYC).", "Our DFT code, r²SCAN single point with band energies (10 atoms, 288 k-points, bands at 162 k-points): 11 s on 16 vCPUs (AMD EPYC).", "Our DFT code, r²SCAN single point with density of states (10 atoms, 100 k-points, 800-point k-mesh for the density of states): 20 s on 4 vCPUs (AMD EPYC).", "Our DFT code, r²SCAN+SOC single point with density of states (10 atoms, 100 k-points, 800-point k-mesh for the density of states): 15 s on 16 vCPUs (AMD EPYC).", "Together these used 20 vCPU-minutes."]}}